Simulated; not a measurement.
{"formula": "CaV0.25Mo0.75O3", "space_group": "Pnma", "property": "random alloy", "of": {"alloy": "CaV1-xMoxO3", "x": 0.75}, "method": {"name": "r²SCAN+U (U = 2.7 eV on Mo and 1 eV on V) on a special quasirandom cell of 80 atoms, at 0 K and without the entropy of mixing; the gap is HSE06's without spin–orbit coupling, from that cell's highest filled level to its lowest empty one", "program": "The DFT code, and icet 4.0 for the arrangement", "known_error": "In our tests on 44 magnetic insulators of 3d metals, HSE06 missed the measured gap, mostly an edge of absorption, by 0.7 eV on average, and was usually too wide."}, "notes": ["The gap is that of one small arrangement, whose outermost levels may lie on a few atoms, so it can differ in a larger cell.", "In our tests two codes' mixing energies differed by up to 1.3 meV per atom, which here would be 0.03 eV in the interaction parameter.", "HSE06 can hold up the moments of an open d shell, and open a false gap in a compound that is really a metal, or make a real gap far too wide.", "r²SCAN+U can choose the wrong magnetic order for an end member, or give one to a crystal that really has none.", "The cell holds only 4 V atoms, so it is a rough stand-in for a random alloy.", "The distances are means over each shared site's 6 nearest atoms.", "The formation energy is relative to fcc Ca, Mo's fitted energy, V's fitted energy and O₂'s fitted energy."], "caution": "Some of these results are doubtful; see the notes after them.", "structure": {"cell": {"a": 5.569, "b": 7.766, "c": 5.423}, "sites": [["Ca", "4c", 0.0502, 0.25, 0.4877], [{"V": 0.25, "Mo": 0.75}, "4a", 0, 0, 0], ["O", "4c", 0.4713, 0.25, 0.5908], ["O", "8d", 0.2109, 0.5475, 0.6976]], "relaxed_in": "r²SCAN+U", "starting_structure": "one between the relaxed CaVO3 and CaMoO3, both begun in the structure of CaVO3, which is a calculated one from the Materials Project"}, "values": {"band_gap_eV": 1.28, "mixing_energy_meV_per_atom": 8.4, "interaction_parameter_eV_per_shared_site": 0.225, "formation_energy_eV_per_atom": -2.701, "net_spin_moment_μB_per_atom": null, "mean_sizes_of_spin_moments_in_atomic_spheres_μB": {"Mo": 0.9, "V": 1.08}, "density_g_per_cm3": 4.89, "volume_Å3_per_atom": 11.73, "volume_above_vegards_law_percent": 0.4, "mean_nearest_neighbour_distances_Å": {"V–O": 1.98, "Mo–O": 2.02}}, "ground_state": {"method": "r²SCAN+U", "program": "dft", "energy_above_hull_meV_per_atom": 14}, "notes_on_the_results": {"notes": ["Among measured and predicted phases the hull is of CaMoO3 (P2_1/c), Ca10V6O25 (P-6), CaMo2O4 (Pnma) and CaMoO4 (I4_1/a), and lies 6 meV per atom below the end members in this structure, from which the mixing energy is taken.", "The cell's spins were started in the antiferromagnetic order that was found for CaMoO3, with its ions' orbitals filled as in the end members. No other start was tried, so a lower state may exist, and a real alloy's spins may be disordered. The mixing energy is taken from each end member's own lowest state, which for CaVO3 is antiferromagnetic.", "A U can give moments to a compound with one d electron that really has none, as it does the metal SrVO₃, and VO₂, whose ions really pair. An end member here has similarly small moments, so the alloy's values may share that doubt.", "The structure is the supercell's average, in CaVO3's symmetry, and the atoms lie up to 0.13 Å from its sites. A learned potential took the relaxation's first steps, and DFT finished it.", "The cell's net moment of 0.03 μB per atom doesn't count as a value, since it may depend on this one arrangement, and on how its spins were started."]}, "run_times": {"this_property": ["r²SCAN+U single point, 19 runs (20 atoms): from 13 s (150 k-points, light settings) to 38 s (96 k-points, spin-polarised, light settings) on 4 vCPUs (AMD EPYC), summing to 7.1 min.", "r²SCAN+U single point, 43 runs (spin-polarised): from 10 s (20 atoms, 192 k-points, light settings) to 17 min (80 atoms, 48 k-points) on 16 vCPUs, summing to 35 min.", "r²SCAN+U search for the lowest filling of the orbitals, 4 runs (20 atoms, 18 k-points, spin-polarised, light settings): 15 s to 15 min each on 4 vCPUs (AMD EPYC), summing to 20 min.", "r²SCAN+U relaxation, 7 runs (spin-polarised): from 18 s (20 atoms, 96 k-points, 10 steps) to 19 min (80 atoms, 3×3×3 k-mesh, 7 steps) on 16 vCPUs (AMD EPYC), summing to 24 min.", "r²SCAN+U single point with band energies, 11 runs (spin-polarised): from 16 s (20 atoms, 200 k-points, bands at 10 k-points) to 25 min (80 atoms, 48 k-points, bands at 119 k-points) on 16 vCPUs (AMD EPYC), summing to 50 min.", "The learned potential PET-MAD, first guess at the structure, which DFT may not use (20 atoms): 12 s on 4 vCPUs (AMD EPYC).", "The learned potential PET-OMat, relaxations of the shaken end members, with the choice of their supercell (80 atoms): 36 s on 4 vCPUs (AMD EPYC).", "icet and the learned potential PET-OMat, search for a special quasirandom structure, and its relaxation to start DFT from (80 atoms): 43 s on 4 vCPUs (AMD EPYC).", "r²SCAN+U relaxation, with its SCF unconverged (80 atoms, 3×3×3 k-mesh, spin-polarised): 33 min on 16 vCPUs (AMD EPYC).", "r²SCAN+U relaxation, unconverged (80 atoms, 3×3×3 k-mesh, spin-polarised, 6 steps): 2.9 h on 32 vCPUs (AMD EPYC).", "r²SCAN+U relaxation, unconverged (80 atoms, 3×3×3 k-mesh, spin-polarised, 6 steps): 21 min on 16 vCPUs (AMD EPYC).", "HSE06 single point with band energies (80 atoms, 8 k-points, bands at 1 k-point, spin-polarised): 8.5 min on 32 vCPUs (AMD EPYC).", "Together these used 143 vCPU-hours.", "Its runs, timed or not, include those on its pure end members."]}}